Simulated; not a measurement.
{"material": "amorphous Ba₃₈B₃₁Si₃₁ oxide", "nominal_atomic_percent": {"B": 12.58, "Ba": 15.42, "O": 59.43, "Si": 12.58}, "how_its_cells_were_made": "The learned potential PET-MAD-S 1.6 cooled 6 melts of about 97 atoms (starting temperature 4000 to 4500 K) at 110 to 120 K/ps, with its pressure corrected to DFT's, to 45% of their starting temperature, and then to 300 K in a few ps. VASP, in r²SCAN+rVV10 without spin, then relaxed each glass's atoms and volume at 0 K. Springs kept the hot anions from pairing. So fast a quench leaves more disorder than a real glass has, and the composition may really crystallise or unmix.", "cell": "Number 3 of 6. One cell's values scatter about the glass's.", "atoms_in_the_cell": {"B": 12, "Ba": 15, "O": 57, "Si": 12}, "structure": {"method": "A learned potential's quench, last relaxed in r²SCAN+rVV10 by our DFT code.", "cubic_cell_side_angstrom": 11.46, "positions_angstrom": {"B": [[2.68, 2.03, 1.12], [2.27, 6.37, 6.85], [0.87, 2.58, 10.8], [6.52, 8.1, 2.37], [0.14, 8.47, 0.53], [3.86, 0.99, 7.32], [2.75, 8.16, 8.55], [11.24, 7.95, 2.82], [2.89, 6.57, 4.49], [7.65, 6.35, 9.61], [11.44, 7.9, 5.35], [7.21, 7.66, 7.43]], "Ba": [[5.66, 8.69, 10.51], [4.14, 2.12, 4.05], [0.55, 1.49, 7.12], [11.1, 3.2, 2.34], [9.35, 3.41, 9.88], [8.57, 9.14, 4.88], [1.87, 5.77, 10.64], [10.35, 8.45, 9.15], [6.46, 5.68, 4.55], [8.88, 10.48, 1.06], [1.84, 11.02, 10.18], [1.11, 10.81, 3.15], [5.37, 4.75, 0.52], [4.68, 9.6, 5.59], [9.01, 6.45, 1.06]], "O": [[0.38, 8.37, 6.57], [6.91, 6.87, 8.52], [2.65, 11.01, 1.11], [3.35, 6.28, 1.12], [5.61, 1.73, 10.44], [8.21, 8.66, 7.62], [11.34, 7.29, 11.32], [5.22, 11.1, 0.68], [8.43, 2.37, 3.34], [5.64, 6.93, 2.09], [8.14, 10.04, 9.83], [7.24, 8.52, 1.32], [9.96, 8.52, 2.68], [8.27, 11.16, 7.3], [1.52, 5.25, 6.65], [2.35, 5.36, 4.17], [4.11, 3.91, 9.88], [0.33, 10.4, 8.1], [5.99, 9.95, 8.18], [2.04, 2.15, 2.27], [0.45, 8.36, 4.17], [4.14, 2.04, 1.15], [2.38, 6.85, 8.12], [2.64, 9.18, 7.6], [8.9, 5.43, 3.77], [3.53, 7.39, 3.62], [6.8, 1.63, 1.3], [3.06, 8.34, 9.82], [5.41, 3.81, 5.96], [8.97, 6.03, 9.55], [10.41, 0.77, 2.88], [2.94, 7.0, 5.81], [1.51, 10.7, 5.69], [4.11, 8.88, 1.48], [0.33, 3.73, 11.34], [6.25, 3.75, 2.72], [2.85, 0.76, 8.13], [4.17, 10.92, 3.27], [10.43, 6.95, 5.4], [6.61, 7.59, 6.26], [11.17, 6.42, 2.88], [8.42, 3.7, 1.04], [2.12, 2.09, 11.31], [9.48, 2.07, 7.77], [11.3, 4.58, 4.7], [4.26, 0.61, 6.12], [1.83, 2.94, 5.26], [6.49, 3.46, 8.57], [7.17, 1.92, 6.42], [9.45, 1.0, 5.38], [8.05, 11.17, 3.5], [11.24, 9.67, 11.44], [4.82, 2.02, 7.89], [0.73, 8.41, 1.81], [0.29, 1.9, 9.8], [6.5, 8.45, 3.65], [6.93, 6.28, 10.77]], "Si": [[4.04, 7.36, 2.05], [1.41, 4.45, 5.2], [5.11, 2.84, 9.34], [8.6, 1.21, 6.78], [5.43, 1.25, 0.53], [7.49, 2.94, 2.13], [6.06, 2.89, 7.04], [10.36, 5.85, 4.17], [9.05, 0.91, 3.77], [1.23, 9.78, 6.94], [7.57, 10.08, 8.32], [4.01, 10.51, 1.74]]}}, "density": {"method": "The volume that VASP's r²SCAN+rVV10 gave after the learned potential's quench.", "known_error": "It was 4% from the measured density (root mean square) in 45 oxide glasses and dense films.", "g_per_cm3": 3.79}, "thermal_conductivity": {"method": "Calculated by the harmonic theory of Allen and Feldman, in r²SCAN+rVV10 without spin, by our plane-wave PAW DFT code. That relaxed the cell's atoms again at its volume, to 0.003 eV/Å, and found its force constants by perturbation theory, at 500 eV and Γ. They were interpolated to 4×4×4 wavevectors, with the long-ranged forces of the Born charges. A mode's diffusivity sums its couplings to the others by the heat flux, and we gave that sum's delta function a Gaussian's standard deviation of 1.3 meV, which is four spacings of the lower half of the modes. The modes have Bose–Einstein statistics, and the structure is frozen at every temperature. Anharmonicity, the long free paths of sound waves, any electrons' heat and a film's interfaces are left out.", "known_error": "It usually reads low, and it failed its check on films. For about 55 bulk oxide glasses at room temperature, it gave a median 0.8 of the measured value, and 0.65 to 1.1 for eight in ten. About a quarter of those were measured as diffusivities, which we multiplied by our own heat capacities. For 19 oxide and nitride films the median was 0.8 too, but that range was 0.5 to 1.6, and it predicted the changes between one laboratory's films no better than assuming none. In–Zn and In–Ga–Zn oxides read 0.45 to 0.75, and no oxide of Hf or Zr could be checked. Other temperatures are nearly unchecked, and the cold values can be much lower still, as Si₃N₄'s was at 100 K.", "at_300_k_w_per_m_k": 0.379, "along_x_y_and_z_at_300_k_w_per_m_k": [0.308, 0.335, 0.493], "by_temperature_w_per_m_k": {"100 K": 0.257, "150 K": 0.308, "200 K": 0.34, "250 K": 0.362, "300 K": 0.379, "400 K": 0.403, "500 K": 0.418, "600 K": 0.429}}, "dielectric_response": {"method": "Perturbation theory in r²SCAN+rVV10 by our DFT code, on a shifted 2×2×2 mesh, with the ions' part from the harmonic modes at Γ. One soft mode can dominate that part in a cell.", "known_error": "These weren't themselves checked against measurements. In 356 oxide cells both constants were a median 2% above those of a method in VASP, whose static constant erred by about 25% against measured oxides. That one was 1.6 to 1.8 times too high for five of nine films with much La or Zr, and only 0.4 to 0.6 of the four highest measured constants, those of Nb₂O₅, SrTa₂O₆, LaLuO₃ and a bismuth borate.", "electronic_dielectric_constant": 2.67, "static_dielectric_constant": 8.04, "mean_born_charges_e": {"B": 2.12, "Ba": 2.6, "O": -1.77, "Si": 3.06}}, "run_times": ["r²SCAN+rVV10 relaxation, perturbation theory with a field and Allen–Feldman sums in our DFT code (96 atoms): 456 s on 16 vCPUs (AMD EPYC)."]}